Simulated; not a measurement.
{"formula": "Au8Ga2Sn", "space_group": "C2/m", "property": "Bader charges", "method": {"name": "r²SCAN, with Bader's analysis of the density", "program": "our DFT code", "known_error": "In our tests on over 100 crystals, our DFT code's and VASP's mean charges of an element differed by 0.01 e in the median, and by about 0.3 e at most, in perchlorates, where our DFT code's match a calculation with all the electrons."}, "notes": ["Sites are numbered by element in the order of the structure's list, and are given only where an element's atoms differ by 0.05 e or more.", "A Bader charge is not an oxidation state: in a salt it's usually smaller, and in an alloy it also counts how the atoms share the space.", "Our own script averages the atoms' charges, and gives any maximum of the density on a bond between two like atoms of a non-metal or metalloid to those atoms.", "Electrons between the atoms, as in an electride, count as an atom's unless the density has a maximum there.", "The values leave out spin–orbit coupling."], "caution": "The crystal's structure or ground state is in some doubt; see the notes after the results.", "structure": {"cell": {"a": 17.792, "b": 3.626, "c": 6.766, "beta": 77.03}, "sites": [["Au", "4i", 0.0665, 0, 0.3452], ["Au", "4i", 0.1692, 0, 0.9774], ["Au", "4i", 0.3096, 0, 0.6869], ["Au", "4i", 0.44, 0, 0.3188], ["Ga", "4i", 0.2967, 0, 0.3083], ["Sn", "2a", 0, 0, 0]], "relaxed_in": "r²SCAN", "starting_structure": "a calculated one from the Alexandria database"}, "values": {"mean_charges_e": {"Au": -0.31, "Ga": 0.79, "Sn": 0.87}, "charges_of_unlike_sites_e": {"Au1": -0.17, "Au2": -0.32, "Au3": -0.39, "Au4": -0.35}, "mean_basin_volumes_Å3": {"Au": 20.9, "Ga": 13.3, "Sn": 18.8}}, "ground_state": {"method": "r²SCAN", "program": "our DFT code", "energy_above_hull_meV_per_atom": 34, "magnetic_order": "none"}, "notes_on_the_results": {"notes": ["The remaining notes are on the crystal's structure and ground state.", "The crystal's relaxation moved far from the starting structure."]}, "run_times": {"this_property": ["Our DFT code, r²SCAN single point with Bader charges (11 atoms, 450 k-points): 17 s on 16 vCPUs (AMD EPYC)."]}}